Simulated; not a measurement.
{"formula": "CsBiCr2O8", "space_group": "P-3", "property": "Bader charges", "method": {"name": "r²SCAN, with Bader's analysis of the density", "program": "our DFT code", "known_error": "In our tests on over 100 crystals, our DFT code's and VASP's mean charges of an element differed by 0.01 e in the median, and by about 0.3 e at most, in perchlorates, where our DFT code's match a calculation with all the electrons."}, "notes": ["Sites are numbered by element in the order of the structure's list, and are given only where an element's atoms differ by 0.05 e or more.", "A Bader charge is not an oxidation state: in a salt it's usually smaller, and in an alloy it also counts how the atoms share the space.", "Our own script averages the atoms' charges, and gives any maximum of the density on a bond between two like atoms of a non-metal or metalloid to those atoms.", "The values leave out spin–orbit coupling.", "The remaining notes are on the crystal's structure and ground state.", "With spin–orbit coupling a gap in r²SCAN is usually too narrow, so it needn't be nearer the real one than the gap without."], "structure": {"cell": {"a": 5.501, "c": 8.596}, "sites": [["Cs", "1a", 0, 0, 0], ["Bi", "1b", 0, 0, 0.5], ["Cr", "2d", "1/3", "2/3", 0.2702], ["O", "2d", "1/3", "2/3", 0.0842], ["O", "6g", 0.0758, 0.3601, 0.3324]], "relaxed_in": "r²SCAN", "starting_structure": "a calculated one from the Alexandria database"}, "values": {"mean_charges_e": {"Cs": 0.92, "Bi": 2.18, "Cr": 2.19, "O": -0.94}, "charges_of_unlike_sites_e": {"O1": -0.82, "O2": -0.98}, "mean_basin_volumes_Å3": {"Cs": 35.7, "Bi": 17.6, "Cr": 7.4, "O": 18.5}}, "ground_state": {"method": "r²SCAN", "program": "our DFT code", "energy_above_hull_meV_per_atom": 0, "magnetic_order": "none"}, "notes_on_the_results": {"notes": ["The basins leave out 4% of the cell, where the density is under 0.001 electrons per bohr³.", "The remaining notes are on the crystal's structure and ground state.", "Without spin–orbit coupling, a wide gap in r²SCAN of an oxide of Bi is typically within about 10% of the measured edge of absorption."]}, "run_times": {"this_property": ["Our DFT code, r²SCAN single point with Bader charges (12 atoms, 192 k-points): 17 s on 4 vCPUs (Intel Xeon)."]}}